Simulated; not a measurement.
{"series": "abstraction by a radical, as the reaction changes (crystal: diamond; face: (001)-2×1; cover of the other sites: H; at a surface C atom)", "what_changes": "the reaction", "about": "These values are gathered from the members' own records, and the series may have further members that aren't given here. A pair of members is compared in the methods that have both. The methods disagree on it if two put it in opposite orders, each by more than any stated margin, and it's otherwise too close to tell if one is within that margin. Signs are counted likewise. A percentage is null where the mean size is within the margin. Agreement between methods doesn't show that they're right.", "quantities": [{"quantity": "the barrier from the lowest earlier minimum on the surface to the saddle, in eV", "methods_and_checks": ["Plane-wave PAW DFT on slabs in the DFT code, with no zero-point terms. A learned potential proposed the structures, r²SCAN+rVV10 converged them, and any other method is a single point on those. This sort of step missed our check against measurements. Against 3 measured activation energies for an H atom to take hydrogen from silicon or diamond, with zero-point terms added and the lowest of our mechanisms for each, r²SCAN+rVV10 was off by 0.15 eV on average (131% of their mean size), and too low in each. Most of that error is diamond's, as silicon has almost no barrier. RPBE has no dispersion term, so can put a state that dispersion binds, as it does a large adsorbed molecule, far too high. The methods' agreement is therefore also counted without it. A value “on a cluster” is a hybrid's on the slab, corrected to the named method on a cluster that is cut from it, and so isn't independent of that hybrid's."], "members": [{"member": "CH₃(g) + H* → CH₄(g)", "r²SCAN+rVV10": 0.43, "CCSD(T) on a cluster": 0.62, "HSE06-D3(BJ)": 0.45, "RPBE": 0.49, "ωB97M-V": 0.6}, {"member": "Cl(g) + H* → HCl(g)", "note": "The path rises with no saddle."}, {"member": "H(g) + H* → H₂(g)", "r²SCAN+rVV10": 0.16, "CCSD(T) on a cluster": 0.38, "HSE06-D3(BJ)": 0.24, "rev-vdW-DF2": 0.1, "RPBE": 0.11}, {"member": "NH₂(g) + H* → NH₃(g)", "r²SCAN+rVV10": 0.17, "CCSD(T) on a cluster": 0.43, "HSE06-D3(BJ)": 0.24, "rev-vdW-DF2": 0.06, "RPBE": 0.2, "ωB97M-V on a cluster": 0.41}, {"member": "SiH₃(g) + H* → SiH₄(g)", "r²SCAN+rVV10": 0.7, "CCSD(T) on a cluster": 0.9, "HSE06-D3(BJ)": 0.77, "rev-vdW-DF2": 0.69, "RPBE": 0.79, "ωB97M-V": 0.85}]}, {"quantity": "the largest rise on the whole way from the reactants to the products, any desorption included, in eV", "methods_and_checks": ["Plane-wave PAW DFT on slabs in the DFT code, with no zero-point terms. A learned potential proposed the structures, r²SCAN+rVV10 converged them, and any other method is a single point on those. This sort of step missed our check against measurements. Against 3 measured activation energies for an H atom to take hydrogen from silicon or diamond, with zero-point terms added and the lowest of our mechanisms for each, r²SCAN+rVV10 was off by 0.15 eV on average (131% of their mean size), and too low in each. Most of that error is diamond's, as silicon has almost no barrier. RPBE has no dispersion term, so can put a state that dispersion binds, as it does a large adsorbed molecule, far too high. The methods' agreement is therefore also counted without it. A value “on a cluster” is a hybrid's on the slab, corrected to the named method on a cluster that is cut from it, and so isn't independent of that hybrid's."], "members": [{"member": "CH₃(g) + H* → CH₄(g)", "r²SCAN+rVV10": 0.43, "CCSD(T) on a cluster": 0.62, "HSE06-D3(BJ)": 0.45, "RPBE": 0.54, "ωB97M-V": 0.6}, {"member": "Cl(g) + H* → HCl(g)", "note": "No saddle was found.", "r²SCAN+rVV10": 0.86, "HSE06-D3(BJ)": 0.66, "rev-vdW-DF2": 1.04, "RPBE": 0.66}, {"member": "H(g) + H* → H₂(g)", "r²SCAN+rVV10": 0.16, "CCSD(T) on a cluster": 0.42, "HSE06-D3(BJ)": 0.25, "rev-vdW-DF2": 0.1, "RPBE": 0.2, "ωB97M-V": 0.39}, {"member": "NH₂(g) + H* → NH₃(g)", "r²SCAN+rVV10": 0.24, "CCSD(T) on a cluster": 0.43, "HSE06-D3(BJ)": 0.24, "rev-vdW-DF2": 0.23, "RPBE": 0.23, "ωB97M-V on a cluster": 0.41}, {"member": "SiH₃(g) + H* → SiH₄(g)", "r²SCAN+rVV10": 0.76, "CCSD(T) on a cluster": 0.9, "HSE06-D3(BJ)": 0.88, "rev-vdW-DF2": 0.81, "RPBE": 0.87, "ωB97M-V": 0.85}]}, {"quantity": "the saddle's energy from the gas, in eV", "methods_and_checks": ["Plane-wave PAW DFT on slabs in the DFT code, with no zero-point terms. A learned potential proposed the structures, r²SCAN+rVV10 converged them, and any other method is a single point on those. This sort of step missed our check against measurements. Against 3 measured activation energies for an H atom to take hydrogen from silicon or diamond, with zero-point terms added and the lowest of our mechanisms for each, r²SCAN+rVV10 was off by 0.15 eV on average (131% of their mean size), and too low in each. Most of that error is diamond's, as silicon has almost no barrier. RPBE has no dispersion term, so can put a state that dispersion binds, as it does a large adsorbed molecule, far too high. The methods' agreement is therefore also counted without it. A value “on a cluster” is a hybrid's on the slab, corrected to the named method on a cluster that is cut from it, and so isn't independent of that hybrid's."], "members": [{"member": "CH₃(g) + H* → CH₄(g)", "CCSD(T) on a cluster": 0.49, "HSE06-D3(BJ)": 0.33, "rev-vdW-DF2": 0.19, "RPBE": 0.54, "ωB97M-V": 0.47}, {"member": "Cl(g) + H* → HCl(g)", "note": "The path rises with no saddle."}, {"member": "H(g) + H* → H₂(g)", "r²SCAN+rVV10": 0.07, "CCSD(T) on a cluster": 0.42, "HSE06-D3(BJ)": 0.25, "rev-vdW-DF2": -0.01, "RPBE": 0.2, "ωB97M-V": 0.39}, {"member": "NH₂(g) + H* → NH₃(g)", "r²SCAN+rVV10": 0.01, "CCSD(T) on a cluster": 0.32, "HSE06-D3(BJ)": 0.1, "rev-vdW-DF2": -0.13, "RPBE": 0.23, "ωB97M-V on a cluster": 0.29}, {"member": "SiH₃(g) + H* → SiH₄(g)", "r²SCAN+rVV10": 0.53, "CCSD(T) on a cluster": 0.71, "HSE06-D3(BJ)": 0.55, "rev-vdW-DF2": 0.52, "RPBE": 0.87, "ωB97M-V": 0.66}]}, {"quantity": "the adsorption energy, in eV", "methods_and_checks": ["Plane-wave PAW DFT on slabs in the DFT code, with no zero-point terms. A learned potential proposed the structures, r²SCAN+rVV10 converged them, and any other method is a single point on those. This sort of step missed our check against measurements. Against 3 measured activation energies for an H atom to take hydrogen from silicon or diamond, with zero-point terms added and the lowest of our mechanisms for each, r²SCAN+rVV10 was off by 0.15 eV on average (131% of their mean size), and too low in each. Most of that error is diamond's, as silicon has almost no barrier. RPBE has no dispersion term, so can put a state that dispersion binds, as it does a large adsorbed molecule, far too high. The methods' agreement is therefore also counted without it. A value “on a cluster” is a hybrid's on the slab, corrected to the named method on a cluster that is cut from it, and so isn't independent of that hybrid's."], "members": [{"member": "CH₃(g) + H* → CH₄(g)", "r²SCAN+rVV10": -0.12, "CCSD(T) on a cluster": -0.13, "HSE06-D3(BJ)": -0.13, "rev-vdW-DF2": -0.12, "RPBE": 0.05, "ωB97M-V": -0.13}, {"member": "Cl(g) + H* → HCl(g)", "r²SCAN+rVV10": -0.89, "HSE06-D3(BJ)": -0.58, "rev-vdW-DF2": -1.0, "RPBE": -0.71}, {"member": "H(g) + H* → H₂(g)", "r²SCAN+rVV10": -0.09, "CCSD(T) on a cluster": 0.04, "HSE06-D3(BJ)": 0.01, "rev-vdW-DF2": -0.1, "RPBE": 0.09, "ωB97M-V": 0.08}, {"member": "NH₂(g) + H* → NH₃(g)", "r²SCAN+rVV10": -0.16, "CCSD(T) on a cluster": -0.11, "HSE06-D3(BJ)": -0.14, "rev-vdW-DF2": -0.18, "RPBE": 0.03, "ωB97M-V on a cluster": -0.12}, {"member": "SiH₃(g) + H* → SiH₄(g)", "r²SCAN+rVV10": -0.18, "CCSD(T) on a cluster": -0.19, "HSE06-D3(BJ)": -0.22, "rev-vdW-DF2": -0.17, "RPBE": 0.07, "ωB97M-V": -0.19}], "agreement": {"margin": 0.03, "all methods but CCSD(T) on a cluster and RPBE and ωB97M-V on a cluster": {"on_each_member's_sign": {"agree": 4, "disagree": 1}, "on_each_pair's_order": {"agree": 7, "disagree": 0, "too_close_to_tell": 3}}, "all methods": {"on_each_member's_sign": {"agree": 1, "disagree": 3, "too_close_to_tell": 1}, "on_each_pair's_order": {"agree": 5, "disagree": 1, "too_close_to_tell": 4}}, "HSE06-D3(BJ) against r²SCAN+rVV10": {"on_each_member's_sign": {"agree": 4, "disagree": 0, "too_close_to_tell": 1}, "on_each_pair's_order": {"agree": 7, "disagree": 0, "too_close_to_tell": 3}, "mean_difference": 0.076, "mean_absolute_difference_as_percent_of_the_mean_size": 33.3, "mean_absolute_difference_in_changes_between_members_as_percent_of_their_mean_size": 48.8}, "rev-vdW-DF2 against r²SCAN+rVV10": {"on_each_member's_sign": {"agree": 5, "disagree": 0}, "on_each_pair's_order": {"agree": 8, "disagree": 0, "too_close_to_tell": 2}, "mean_difference": -0.026, "mean_absolute_difference_as_percent_of_the_mean_size": 10.4, "mean_absolute_difference_in_changes_between_members_as_percent_of_their_mean_size": 15.7}, "ωB97M-V against r²SCAN+rVV10": {"on_each_member's_sign": {"agree": 2, "disagree": 1}, "on_each_pair's_order": {"agree": 2, "disagree": 0, "too_close_to_tell": 1}, "mean_difference": 0.05, "mean_absolute_difference_as_percent_of_the_mean_size": 48.7, "mean_absolute_difference_in_changes_between_members_as_percent_of_their_mean_size": 200.0}, "RPBE against r²SCAN+rVV10": {"on_each_member's_sign": {"agree": 1, "disagree": 3, "too_close_to_tell": 1}, "on_each_pair's_order": {"agree": 5, "disagree": 0, "too_close_to_tell": 5}, "mean_difference": 0.194, "mean_absolute_difference_as_percent_of_the_mean_size": 67.4, "mean_absolute_difference_in_changes_between_members_as_percent_of_their_mean_size": 10.2}, "CCSD(T) on a cluster against r²SCAN+rVV10": {"on_each_member's_sign": {"agree": 3, "disagree": 1}, "on_each_pair's_order": {"agree": 3, "disagree": 0, "too_close_to_tell": 3}, "mean_difference": 0.04, "mean_absolute_difference_as_percent_of_the_mean_size": 36.4, "mean_absolute_difference_in_changes_between_members_as_percent_of_their_mean_size": 154.8}}}, {"quantity": "the reaction energy, in eV", "methods_and_checks": ["Plane-wave PAW DFT on slabs in the DFT code, with no zero-point terms. A learned potential proposed the structures, r²SCAN+rVV10 converged them, and any other method is a single point on those. This sort of step missed our check against measurements. Against 3 measured activation energies for an H atom to take hydrogen from silicon or diamond, with zero-point terms added and the lowest of our mechanisms for each, r²SCAN+rVV10 was off by 0.15 eV on average (131% of their mean size), and too low in each. Most of that error is diamond's, as silicon has almost no barrier. RPBE has no dispersion term, so can put a state that dispersion binds, as it does a large adsorbed molecule, far too high. The methods' agreement is therefore also counted without it. A value “on a cluster” is a hybrid's on the slab, corrected to the named method on a cluster that is cut from it, and so isn't independent of that hybrid's."], "members": [{"member": "CH₃(g) + H* → CH₄(g)", "r²SCAN+rVV10": -0.11, "CCSD(T) on a cluster": -0.01, "HSE06-D3(BJ)": -0.11, "rev-vdW-DF2": -0.14, "RPBE": -0.22, "ωB97M-V": -0.04}, {"member": "Cl(g) + H* → HCl(g)", "r²SCAN+rVV10": -0.03, "CCSD(T) on a cluster": 0.24, "HSE06-D3(BJ)": 0.08, "rev-vdW-DF2": 0.04, "RPBE": -0.05, "ωB97M-V on a cluster": 0.19}, {"member": "H(g) + H* → H₂(g)", "r²SCAN+rVV10": -0.09, "CCSD(T) on a cluster": 0.1, "HSE06-D3(BJ)": 0.11, "rev-vdW-DF2": -0.12, "RPBE": -0.14, "ωB97M-V": 0.13}, {"member": "NH₂(g) + H* → NH₃(g)", "r²SCAN+rVV10": -0.24, "CCSD(T) on a cluster": -0.13, "HSE06-D3(BJ)": -0.22, "rev-vdW-DF2": -0.28, "RPBE": -0.32, "ωB97M-V on a cluster": -0.16}, {"member": "SiH₃(g) + H* → SiH₄(g)", "r²SCAN+rVV10": 0.58, "CCSD(T) on a cluster": 0.68, "HSE06-D3(BJ)": 0.65, "rev-vdW-DF2": 0.64, "RPBE": 0.55, "ωB97M-V": 0.64}], "agreement": {"margin": 0.03, "all methods but CCSD(T) on a cluster and RPBE and ωB97M-V on a cluster": {"on_each_member's_sign": {"agree": 3, "disagree": 1, "too_close_to_tell": 1}, "on_each_pair's_order": {"agree": 8, "disagree": 0, "too_close_to_tell": 2}}, "all methods": {"on_each_member's_sign": {"agree": 2, "disagree": 2, "too_close_to_tell": 1}, "on_each_pair's_order": {"agree": 8, "disagree": 0, "too_close_to_tell": 2}}, "HSE06-D3(BJ) against r²SCAN+rVV10": {"on_each_member's_sign": {"agree": 3, "disagree": 1, "too_close_to_tell": 1}, "on_each_pair's_order": {"agree": 8, "disagree": 0, "too_close_to_tell": 2}, "mean_difference": 0.08, "mean_absolute_difference_as_percent_of_the_mean_size": 38.1, "mean_absolute_difference_in_changes_between_members_as_percent_of_their_mean_size": 28.5}, "rev-vdW-DF2 against r²SCAN+rVV10": {"on_each_member's_sign": {"agree": 4, "disagree": 0, "too_close_to_tell": 1}, "on_each_pair's_order": {"agree": 9, "disagree": 0, "too_close_to_tell": 1}, "mean_difference": 0.006, "mean_absolute_difference_as_percent_of_the_mean_size": 21.9, "mean_absolute_difference_in_changes_between_members_as_percent_of_their_mean_size": 18.0}, "ωB97M-V against r²SCAN+rVV10": {"on_each_member's_sign": {"agree": 2, "disagree": 1}, "on_each_pair's_order": {"agree": 2, "disagree": 0, "too_close_to_tell": 1}, "mean_difference": 0.117, "mean_absolute_difference_as_percent_of_the_mean_size": 44.9, "mean_absolute_difference_in_changes_between_members_as_percent_of_their_mean_size": 23.2}, "CCSD(T) on a cluster against r²SCAN+rVV10": {"on_each_member's_sign": {"agree": 2, "disagree": 1, "too_close_to_tell": 2}, "on_each_pair's_order": {"agree": 9, "disagree": 0, "too_close_to_tell": 1}, "mean_difference": 0.154, "mean_absolute_difference_as_percent_of_the_mean_size": 73.3, "mean_absolute_difference_in_changes_between_members_as_percent_of_their_mean_size": 25.0}, "RPBE against r²SCAN+rVV10": {"on_each_member's_sign": {"agree": 4, "disagree": 0, "too_close_to_tell": 1}, "on_each_pair's_order": {"agree": 9, "disagree": 0, "too_close_to_tell": 1}, "mean_difference": -0.058, "mean_absolute_difference_as_percent_of_the_mean_size": 27.6, "mean_absolute_difference_in_changes_between_members_as_percent_of_their_mean_size": 13.4}, "ωB97M-V on a cluster against r²SCAN+rVV10": {"on_each_member's_sign": {"agree": 1, "disagree": 0, "too_close_to_tell": 1}, "on_each_pair's_order": {"agree": 1, "disagree": 0}, "mean_difference": 0.15, "mean_absolute_difference_as_percent_of_the_mean_size": 111.1, "mean_absolute_difference_in_changes_between_members_as_percent_of_their_mean_size": 66.7}}}]}